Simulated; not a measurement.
{"formula": "CrFe2CoP2", "space_group": "Pmc2_1", "property": "Bader charges", "method": {"name": "r²SCAN, with Bader's analysis of the density", "program": "our DFT code", "known_error": "In our tests on over 100 crystals, our DFT code's and VASP's mean charges of an element differed by 0.01 e in the median, and by about 0.3 e at most, in perchlorates, where our DFT code's match a calculation with all the electrons."}, "notes": ["Sites are numbered by element in the order of the structure's list, and are given only where an element's atoms differ by 0.05 e or more.", "A Bader charge is not an oxidation state: in a salt it's usually smaller, and in an alloy it also counts how the atoms share the space.", "Our own script averages the atoms' charges, and gives any maximum of the density on a bond between two like atoms of a non-metal or metalloid to those atoms.", "Electrons between the atoms, as in an electride, count as an atom's unless the density has a maximum there.", "The remaining notes are on the crystal's structure and ground state.", "r²SCAN puts the magnetic metals Cr, Fe and Co too low in energy beside many of their compounds, so one that has been made can seem unstable, most of all where that element is among its competing phases.", "A non-collinear magnetic order, of which none was calculated, may be lower.", "r²SCAN can give a metal moments that are too large, or that the real one lacks, and can choose the wrong order."], "caution": "The crystal's structure or ground state is in some doubt; see the notes after the results.", "structure": {"cell": {"a": 3.575, "b": 6.584, "c": 5.786}, "sites": [["Cr", "2a", 0, 0.0731, 0], ["Fe", "2b", 0.5, 0.1923, 0.3306], ["Fe", "2b", 0.5, 0.4162, 0.9496], ["Co", "2a", 0, 0.3141, 0.6237], ["P", "2a", 0, 0.3767, 0.2475], ["P", "2b", 0.5, 0.1274, 0.7072]], "relaxed_in": "r²SCAN", "starting_structure": "a calculated one, made by putting other elements into a structure from the Materials Project or the Crystallography Open Database and relaxing it with the learned potential PET-OMat"}, "values": {"mean_charges_e": {"Cr": 0.98, "Fe": 0.41, "Co": -0.02, "P": -0.89}, "charges_of_unlike_sites_e": {"Fe1": 0.13, "Fe2": 0.69, "P1": -0.83, "P2": -0.94}, "mean_basin_volumes_Å3": {"Cr": 9.7, "Fe": 10.1, "Co": 10.2, "P": 14.0}}, "ground_state": {"method": "r²SCAN", "program": "our DFT code", "energy_above_hull_meV_per_atom": 40, "magnetic_order": "antiferromagnetic"}, "notes_on_the_results": {"notes": ["The remaining notes are on the crystal's structure and ground state.", "In its magnetic order, a distortion strains the crystal by up to 0.4% and shifts atoms by up to 0.03 Å, which is averaged out in the structure that is given."]}, "run_times": {"this_property": ["Our DFT code, r²SCAN single point with Bader charges (24 atoms, 336 k-points, spin-polarised): 3.3 min on 16 vCPUs (AMD EPYC)."]}}